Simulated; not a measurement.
{"formula": "Li4Ca2MgSi2N6", "space_group": "C2/m", "property": "point defect", "of": {"defect": "Zn on Li's site"}, "method": {"name": "r²SCAN supercell at one k-point, searched from several starting structures in PBEsol, corrected for its size, and set against HSE06's band edges", "program": "VASP 6.6.1, with our DFT code for the band edges and the permittivity, and pydefect 0.10.1 for the correction"}, "notes": ["Charges from +1 to −1 were calculated, in a supercell of 90 atoms whose images lie 9.8 Å apart. There, at one mean-value k-point, away from Γ, VASP relaxed eleven defect structures with PBEsol, and then, with r²SCAN, the best at each charge that the defect held. A relaxation stops, often at its first step in the second functional, once it is predicted to gain under 4 meV more in the first or 8 meV in the second, and that gain is counted. One that runs out of steps may have up to 50 meV left. The size correction (after Kumagai and Oba) uses a static permittivity of 10 to 31 by axis.", "The remaining notes are on the crystal's structure and ground state.", "The gap in r²SCAN is typically 20 to 30% too narrow, by our tests."], "caution": "Some of these results are doubtful; see the notes after them.", "values": {"host_band_gap_eV": 4.59, "stable_charges": null, "transition_levels": [{"charges": "+1/0", "above_valence_band_eV": null, "below_conduction_band_eV": null}, {"charges": "0/-1", "above_valence_band_eV": null, "below_conduction_band_eV": null}], "formation_energy_with_fermi_level_at_valence_band_top_eV": {"+1": -1.07, "0": null, "-1": 7.21}, "formation_energy_with_fermi_level_in_mid_gap_eV": 1.23, "growth_for_these_energies": {"favours_the_defect": "most", "chemical_potentials_from_elements_at_0_K_eV": {"Zn": -0.11, "Li": -0.6}, "in_equilibrium_with": ["N₂ gas at 1000 K and 1 bar", "solid CaMg₃SiN₄ from the Materials Project", "solid Ca₄Zn₅₁ from the Materials Project", "solid MgSiN₂ from the Materials Project", "solid LiCa₃Si₂N₅ from the Materials Project"]}, "unpaired_electrons": {"+1": 0, "0": 1, "-1": 0}}, "structure": {"cell": {"a": 5.876, "b": 9.774, "c": 5.597, "beta": 94.88}, "sites": [["Li", "8j", 0.1611, 0.1711, 0.6244], ["Ca", "4g", 0, 0.3221, 0], ["Mg", "2a", 0, 0, 0], ["Si", "4i", 0.3213, 0, 0.3674], ["N", "4i", 0.378, 0, 0.6873], ["N", "8j", 0.1776, 0.1442, 0.2521]], "relaxed_in": "r²SCAN", "starting_structure": "a calculated one from the Materials Project"}, "ground_state": {"method": "r²SCAN", "program": "our DFT code", "energy_above_hull_meV_per_atom": 0, "magnetic_order": "none"}, "notes_on_the_results": {"notes": ["Aligned by the mean electrostatic potential, HSE06's valence-band top lies 0.61 eV below r²SCAN's, and its conduction-band bottom 0.18 eV above r²SCAN's, whose gap is 3.80 eV with the supercell's settings. Unless it is said below, a deep level stays put while those edges move, so its depth changes by that edge's shift.", "The charges' crossing (+1/−1) lies 4.14 eV above the valence-band top.", "At a charge of +1, it has 4 N at 2.06 to 2.16 Å, 2 Li at 2.35 to 2.49 Å and 1 Si at 2.54 Å, where Li had 4 N at 2.11 to 2.18 Å, 2 Li at 2.25 to 2.38 Å and 1 Si at 2.45 Å. At a charge of −1, it has 4 N at 2.24 to 2.46 Å, 2 Li at 2.38 to 2.57 Å, 1 Si at 2.58 Å, 2 Ca at 2.62 to 2.69 Å and 1 Mg at 2.64 Å, where Li had 4 N at 2.11 to 2.18 Å, 2 Li at 2.25 to 2.38 Å, 1 Si at 2.45 Å and 2 Ca at 2.77 to 2.80 Å. At a charge of 0 the defect has the localised electron. 30% of its orbital is on one Zn, with 32% in all on three N and 17% in all on two Ca nearby. The Zn's 4 bonds to N, of 2.06 to 2.16 Å, lengthen by between 0.06 and 0.20 Å.", "The following capture's numbers are only for information, and aren't settled, since the energy of one of its two charges isn't. At a charge of 0 the defect can capture a hole from the valence-band top, which frees 3.78 eV. The atoms then move, by 2.2 amu^½ Å in mass-weighted distance, and give 1.20 eV to phonons, so the emission peaks at 2.59 eV. Of that relaxation, 0.29 eV is the correction for the cell's size, mostly for the ions' polarisation beyond it. The motion and its forces are only those within the cell. By the forces that set off that motion, the phonons' mean energy is 62 meV, and so the Huang–Rhys factor is 19. That makes the band 0.64 eV wide at half its height in the cold, and 0.70 eV at 300 K. The two states' parabolas cross 1.4 eV up, which is the classical barrier to capture without light. Any error in HSE06's gap passes into these energies.", "At a charge of 0 the electron is loosely trapped. In our tests such ones came out up to 1.1 eV deeper than in HSE06, so that charge's energy and levels aren't settled.", "These numbers aren't settled, and are only for information. The charges that came out stable are +1, 0 and −1. With the Fermi level at the valence-band top, the formation energy came out at 2.72 eV at a charge of 0. A localised carrier's energy is from an orbital of the distorted cell without it, and moves with its band edge from r²SCAN to HSE06. Counted from the valence-band top, the runs put the level (+1/0) at 3.79 eV and the level (0/−1) at 4.50 eV.", "N₂ is taken as no richer than at 1000 K and 1 bar, and all else is at 0 K. With the Fermi level less than 1.07 eV above the valence-band top its energy is below zero, so it would form until it had pushed the Fermi level back.", "Only the nearest neighbours are listed, so longer bonds may be left out. HSE06 often makes so wide a gap too narrow, by a few tenths of an eV or, in the widest, by over 2 eV, so levels may lie further from one edge or both than is given, and one just inside the true gap may be missed. The edges' error also passes into the formation energies of charged states, and of those with a shallow or localised carrier."], "on_the_method": {"known_error": "Twenty donors' levels were 0.15 eV from measured ones on average, but the seven deeper than 0.1 eV were 0.4 off and the worst 1.4; formation energies were 0.5 eV off for Schottky and Frenkel pairs, nearly all in halides, and a like calculation of neutral oxygen vacancies was 0.8 eV off."}}, "run_times": {"this_property": ["Our DFT code, r²SCAN single point (15 atoms, 60 k-points): 8 s on 4 vCPUs (AMD EPYC).", "Our DFT code, HSE06 single point with band energies (15 atoms, 36 k-points, bands at 5 k-points): 34 s on 16 vCPUs (AMD EPYC).", "Our DFT code, r²SCAN single point with band energies (15 atoms, 126 k-points, bands at 4 k-points): 12 s on 4 vCPUs (AMD EPYC).", "Our DFT code, r²SCAN DFPT Γ-point phonons, permittivity and Born charges with their ground state (15 atoms, 60 k-points, further k-points of its own for the field's response): 26 s on 16 vCPUs (AMD EPYC).", "Our DFT code, r²SCAN DFPT Γ-point phonons with their ground state (15 atoms, 240 k-points): 39 s on 16 vCPUs (AMD EPYC).", "pydefect, finite-size charge corrections, 15 runs: 2 to 5 s each on 4 vCPUs (Intel Xeon), summing to 36 s.", "Its runs, timed or not, include those on the perfect crystal, and any on an element, but not those behind its hull of competing phases."]}}